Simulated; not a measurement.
{"formula": "LaAu3Sn", "space_group": "Cmcm", "property": "relaxed structure and formation energy", "method": {"name": "r²SCAN", "program": "our DFT code", "known_error": "On alloys and other crystals with few anions or none in our tests, it missed measured formation enthalpies by 0.05 eV per atom and volumes by 1.5% on average. Its competing phases and elements may have used any of our builds. Put on one zero, their energies agreed within 0.13 meV per atom in nine of ten, but about one magnetic run in fifty ended in another state."}, "notes": ["A learned potential took the relaxation's first steps, and DFT finished it. No distortion of lower symmetry was looked for, except any that an order of spins or orbitals brings, so the crystal may be unstable against one.", "The values with spin–orbit coupling rest on a further run, with no atom moved. All the others leave it out. In our tests on six compounds, our DFT code and VASP differed by 0.01 eV per atom on average in the coupling's effect on the formation energy.", "The hull is built from a list of measured and predicted phases of these elements, in the same method. Most of those were relaxed by a learned potential and then loosely by DFT, which in a few left the potential's cell as it was.", "In our tests the cohesive energies of 22 transition metals missed by 0.4 eV per atom on average, and a compound carries its elements' errors in proportion.", "The states at the Fermi level are averaged over about 0.1 eV.", "A label such as Au1 counts that element's sites, in the structure's order.", "The formation energy is relative to double hcp La, fcc Au and grey Sn.", "Our list of phases has no other structure of this formula, so none was compared.", "r²SCAN puts grey tin, the reference for Sn, about 0.1 eV per atom too far below white tin, the metal (against the real difference in Mehl et al., arXiv:2010.07168). So a metal's formation energy can be about 0.1 eV too high for each Sn atom, as our fit to measured intermetallics also finds, with a wide scatter. That changes its energy above the hull only where elemental Sn is a competing phase."], "values": {"formation_energy_eV_per_atom": -0.599, "energy_above_hull_meV_per_atom": 71, "cohesive_energy_eV_per_atom": 4.09, "band_gap_eV": 0.0, "states_at_fermi_level_per_eV_per_atom": 0.44, "unenhanced_sommerfeld_coefficient_mJ_per_K2_per_mol_of_atoms": 1.03, "density_g_per_cm3": 12.02, "volume_Å3_per_atom": 23.44, "magnetic_order": "none", "formation_energy_with_spin_orbit_eV_per_atom": -0.611, "band_gap_with_spin_orbit_eV": 0.0, "states_at_fermi_level_with_spin_orbit_per_eV_per_atom": 0.43, "dimensions_of_bonding": 3, "is_polar": false, "nearest_neighbours_Å": {"Au–Au": 2.72, "Au–Sn": 2.77, "La–Au": 3.24}, "neighbours": {"La": "12 Au at 3.24 to 3.64 Å and 2 La at 3.84 Å", "Au1": "3 Au (1 at 2.72 and 2 at 2.85 Å), 2 Sn at 2.86 Å and 4 La at 3.24 Å", "Au2": "3 Au at 2.72 Å and 6 La (4 at 3.26 and 2 at 3.51 Å)", "Au3": "5 Sn (1 at 2.77 and 4 at 2.97 Å), 2 Au at 2.85 Å and 2 La at 3.64 Å", "Sn": "7 Au (1 at 2.77, 2 at 2.86 and 4 at 2.97 Å)"}, "shortest_distances_of_other_pairs_Å": {"Sn–Sn": 3.81}, "lowest_mixture_of_other_formulas": [{"formula": "La14Au51", "space_group": "P-6", "share_of_atoms": 0.51, "formation_energy_eV_per_atom": -0.712, "structure_is_from": "the Materials Project"}, {"formula": "LaAu2Sn2", "space_group": "P2_1/m", "share_of_atoms": 0.451, "formation_energy_eV_per_atom": -0.669, "structure_is_from": "our own calculations"}, {"formula": "AuSn", "space_group": "P6_3/mmc", "share_of_atoms": 0.039, "formation_energy_eV_per_atom": -0.13, "structure_is_from": "the Materials Project"}], "energy_above_that_mixture_meV_per_atom": 71}, "structure": {"cell": {"a": 3.837, "b": 27.299, "c": 4.475}, "sites": [["La", "4c", 0, 0.0792, 0.25], ["Au", "4c", 0, 0.3718, 0.25], ["Au", "4c", 0, 0.4715, 0.25], ["Au", "4c", 0, 0.6927, 0.25], ["Sn", "4c", 0, 0.7941, 0.25]], "relaxed_in": "r²SCAN", "before_relaxation": {"source": "a calculated one from the Alexandria database", "space_group": "Cmcm", "cell": {"a": 3.797, "b": 27.732, "c": 4.53}, "sites": [["La", "4c", 0, 0.0779, 0.25], ["Au", "4c", 0, 0.3728, 0.25], ["Au", "4c", 0, 0.4719, 0.25], ["Au", "4c", 0, 0.6912, 0.25], ["Sn", "4c", 0, 0.7933, 0.25]]}}, "notes_on_the_results": {"notes": ["No lower state came from starting with parallel or opposed spins."]}, "run_times": {"relaxation_and_ground_state": ["The learned potential PET-MAD, first guess at the structure, which DFT may not use (10 atoms): 9 s on 4 vCPUs (AMD EPYC).", "Our DFT code, r²SCAN single point, 7 runs (10 atoms): from 21 s (160 k-points, light settings) to 50 s (160 k-points, spin-polarised, light settings) on 4 vCPUs (Intel Xeon), summing to 3.8 min.", "Our DFT code, r²SCAN single point, 5 runs: from 8 s (10 atoms, 495 k-points) to 46 s (20 atoms, 100 k-points, spin-polarised, light settings) on 16 vCPUs, summing to 2.5 min.", "Our DFT code, r²SCAN relaxation, 2 runs (10 atoms): 19 s (160 k-points, 6 steps) and 36 s (495 k-points, 5 steps) on 16 vCPUs (Intel Xeon).", "Our DFT code, r²SCAN single point with band energies (10 atoms, 200 k-points, bands at 179 k-points): 23 s on 16 vCPUs (Intel Xeon).", "Our DFT code, r²SCAN single point with density of states (10 atoms, 100 k-points, 800-point k-mesh for the density of states): 14 s on 16 vCPUs (Intel Xeon).", "Our DFT code, r²SCAN+SOC single point with density of states (10 atoms, 100 k-points, 800-point k-mesh for the density of states): 62 s on 16 vCPUs (Intel Xeon).", "Together these used 98 vCPU-minutes."]}}